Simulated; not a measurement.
{"fragment": "BHOC(CH3)(CHC(CH3)(O))", "formula": "BC5H8O2", "face": "Ir(211)", "about": "Part of a network of reactions for the thermal atomic layer deposition of Ir on itself. The slab was cut from the crystal at rev-vdW-DF2's lattice (a = 3.859 Å), and is 8.5 Å thick, with its lowest 50% of atoms held. It has (111) terraces three atoms wide, between (100) steps. In rev-vdW-DF2's tests of this slab with Cl, CO and an adatom, a finer k-mesh than the energies' moved an energy of adsorption by up to 0.008 eV (0.4%), a wider cell (where the site was the same) by 0.009 eV (0.5%), and more held layers by 0.02 eV (1.2%), where the percentages are of those energies' mean size.", "method": "Plane-wave PAW DFT. rev-vdW-DF2 made the structures and vibrations, from starts that learned potentials proposed, and r²SCAN+rVV10, optB88-vdW and RPBE are single points on those structures. optB88-vdW is close kin to rev-vdW-DF2, so their agreement shows little, and RPBE has no dispersion, so it binds large fragments too weakly. A star marks what is adsorbed. Each fragment is alone in its cell on a clean face, where a film that grows is crowded and rough. Energies are electronic, with no zero-point energy unless they say so. The slab is Ir72, with its lowest 36 atoms held, in a cell of 1.09 nm² by 27.5 Å, with a dipole correction. Its k-mesh is 2×2 shifted for structures and 3×3 shifted for energies, which are extrapolated from a Gaussian smearing of 0.2 eV. Each energy had a search for lower electronic states. rev-vdW-DF2's also tested for a magnet, and the other methods have spin only where it found one. Free molecules and solids were relaxed in rev-vdW-DF2 too, in cells and meshes of their own, and each method has one cutoff for them and the slab. Atoms count as bonded within 1.22 times the sum of their covalent radii plus 0.1 Å, and hollows of different stacking aren't told apart. Wavenumbers are with the slab held still, so by the reduced mass the stretch of a bond to one of its atoms is too low, by up to about half where that atom is much the lighter.", "search": "The learned potential PET-MAD relaxed 112 starts, which were made by docking it at random sites. It then tried 96 changes to the lowest. Another learned potential relaxed 144 more starts. DFT relaxed 3 of the proposed structures.", "known_errors": ["Against 9 binding energies of H, O and small molecules on Ru, Rh and Ir, derived from measurements, the mean absolute error was 0.33 eV (29% of the mean size) in rev-vdW-DF2, 0.49 (43%) in r²SCAN+rVV10, 0.33 (29%) in optB88-vdW and 0.29 (25%) in RPBE. In rev-vdW-DF2, all of them were too strong. RPBE's error is mostly that of NH₃ and two alkanes, which it binds too weakly or not at all. In rev-vdW-DF2, 7 differences between them of over 0.2 eV (0.61 on average) were 25% off, and 100% had the right sign. So rev-vdW-DF2 missed our pass mark (0.2 eV and 25%, with differences under 50% off and 85% right in sign). Trends between faces are barely tested. No measured case had a halogen, a precursor or a large ligand, or was on Mo or a compound.", "A random 75 early fragments were searched again, about three times as hard and from another seed. In rev-vdW-DF2 that found a state over 0.1 eV lower (3% of a mean formation energy) in 6 of them, by at most 0.8 eV. The larger ones among them had had about 50 to 65 starts on PET-MAD, where later ones have 112."], "first_starts_that_became_something_else_on_PET-MAD": {"BOC(CH3)(CHC(CH3)(O))* + H*": 59, "cyclo[BHOC(CH3)CHC(CH3)O]*": 6, "cyclo[BC(CH3)(CHC(CH3)(O))O]* + H*": 4, "cyclo[BOC(CH3)CHC(CH3)O]* + H*": 3, "others": 4}, "formation_energy_eV": {"reaction": "BH3(g) + 2 H2O(g) + 5 CH4(g) → BHOC(CH3)(CHC(CH3)(O))* + 9.5 H2(g)", "rev-vdW-DF2": 1.04, "r²SCAN+rVV10": 1.27, "optB88-vdW": 1.0, "RPBE": 3.63, "range": "2.63 eV, 152% of their mean size (0.27 eV without RPBE)", "signs": "agree"}, "in_rev-vdW-DF2": {"bonded": "B to 1 Ir; C to 1 Ir (×2); O to 1 Ir", "bonds_to_the_slab_Å": {"B1–Ir(s)": [2.07], "C4–Ir(s)": [2.12], "C9–Ir(s)": [2.15], "O16–Ir(s)": [2.08]}, "own_bonds_Å": {"B1–H2": 1.21, "B1–O3": 1.37, "O3–C4": 1.41, "C4–C5": 1.51, "C4–C9": 1.48, "C9–C11": 1.45, "C11–C12": 1.5, "C11–O16": 1.27}, "bader_charge_e": -0.0, "bader_charges_e": {"B1": 1.51, "O3": -1.3, "C4": 0.43, "C5": 0.03, "C9": -0.12, "C11": 0.81, "C12": 0.01, "O16": -1.07}, "work_function_eV": {"clean": 5.53, "with_it": 4.59}, "d_band_centre_of_the_bonded_atoms_when_clean_eV": -1.9, "largest_move_of_a_slab_atom_Å": 0.1, "wavenumbers_cm-1": "51 65 101 114 123 167 205 214 243 249 306 323 359 443 493 516 537 572 625 687 766 870 903 944 966 989 996 1020 1104 1166 1187 1232 1327 1344 1351 1398 1405 1417 1420 1482 2476 2916 2934 2981 3001 3049 3051 3062", "poses_and_their_eV_above_it_on_the_structures_mesh": [["B to 1 Ir; C to 1 Ir (×2); O to 1 Ir", 0.0], ["B to 1 Ir; C to 1 Ir (×2); O to 1 Ir", 0.1], ["B to 2 Ir; C to 1 Ir (×2); O to 1 Ir", 0.11]], "structure_Å": "B1 0.00 0.00 1.60; H2 -0.45 1.01 2.10; O3 1.08 -0.52 2.27; C4 1.80 -1.67 1.91; C5 3.25 -1.44 2.24; H6 3.33 -1.23 3.32; H7 3.89 -2.29 1.98; H8 3.62 -0.55 1.70; C9 1.12 -2.95 2.19; H10 0.12 -2.85 2.63; C11 1.84 -4.13 2.63; C12 1.29 -4.93 3.77; H13 2.02 -5.68 4.09; H14 0.39 -5.46 3.41; H15 0.99 -4.29 4.60; O16 2.90 -4.57 2.08; Ir(s) -0.94 -0.91 0.00; Ir(s) 1.22 -2.58 0.07; Ir(s) 3.33 -4.37 0.05"}, "run_times": ["a search for a fragment's poses with the learned potential PET-MAD (88 atoms): 1,407 s on 16 vCPUs (Intel Xeon).", "relaxations with a learned potential, and not DFT (88 atoms): 31 s on one shared H100.", "rev-vdW-DF2 relaxation of a slab, 4 runs (72 to 88 atoms): 37 to 398 s each on 16 vCPUs (AMD EPYC, Intel Xeon).", "rev-vdW-DF2 single point on a slab, with a search for lower electronic states, 3 runs (72 to 88 atoms): 43 to 546 s each on 16 vCPUs (AMD EPYC).", "r²SCAN+rVV10 single point on a slab, with a search for lower electronic states, 2 runs (72 to 88 atoms): 219 to 302 s each on 16 vCPUs (AMD EPYC).", "optB88-vdW single point on a slab, with a search for lower electronic states, 2 runs (72 to 88 atoms): 65 to 76 s each on 16 vCPUs (AMD EPYC).", "RPBE single point on a slab, with a search for lower electronic states, 2 runs (72 to 88 atoms): 53 to 216 s each on 16 vCPUs (AMD EPYC, Intel Xeon).", "rev-vdW-DF2 force constants of an adsorbate by finite differences in the DFT code, 3 runs (88 atoms): 596 to 827 s each on 16 vCPUs (AMD EPYC, Intel Xeon)."]}